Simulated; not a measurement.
{"material": "amorphous Co₇₁B₂₄Mo₅", "nominal_atomic_percent": {"B": 24.0, "Co": 71.0, "Mo": 5.0}, "how_its_cells_were_made": "The learned potential PET-OMat-S 1.0 cooled 4 melts of about 100 atoms (starting temperature 2500 to 2700 K) at 68 to 74 K/ps, with its pressure corrected to DFT's, to 45% of their starting temperature, and then to 300 K in a few ps. VASP, in r²SCAN at one k-point, with collinear spin from a ferromagnetic start, then relaxed each glass's atoms and volume at 0 K. So fast a quench leaves more disorder than a real glass has, and the composition may really crystallise or unmix.", "cell": "Number 2 of 4. One cell's values scatter about the glass's.", "atoms_in_the_cell": {"B": 24, "Co": 72, "Mo": 5}, "structure": {"method": "A learned potential's quench, relaxed in r²SCAN by VASP.", "cubic_cell_side_angstrom": 9.954, "positions_angstrom": {"B": [[3.22, 3.87, 1.63], [9.94, 3.18, 3.33], [6.93, 3.85, 2.84], [7.81, 4.44, 0.12], [6.27, 6.2, 7.79], [9.4, 8.28, 6.29], [7.92, 8.92, 9.83], [9.13, 5.37, 0.85], [4.63, 0.65, 1.26], [8.09, 3.27, 6.14], [5.37, 8.44, 4.35], [1.4, 0.86, 5.25], [1.31, 0.77, 0.19], [4.95, 7.36, 7.5], [0.68, 7.52, 9.35], [2.0, 8.8, 3.07], [6.3, 0.57, 6.48], [7.54, 6.07, 5.03], [5.02, 9.1, 0.22], [8.32, 1.54, 1.32], [2.34, 7.77, 0.06], [1.68, 4.68, 0.05], [1.66, 6.6, 5.24], [3.87, 2.54, 4.43]], "Co": [[4.92, 9.05, 6.28], [8.05, 1.26, 5.86], [1.06, 8.93, 1.2], [7.3, 7.59, 3.61], [9.23, 2.31, 7.67], [4.6, 1.55, 6.09], [2.35, 2.68, 5.98], [8.98, 7.54, 0.84], [3.42, 4.52, 3.61], [1.37, 9.21, 8.72], [8.14, 4.29, 8.05], [1.39, 1.63, 8.3], [8.55, 3.56, 1.83], [5.18, 0.57, 8.27], [0.09, 0.17, 6.75], [7.53, 6.34, 9.38], [1.05, 4.67, 4.43], [9.83, 8.06, 2.97], [3.32, 0.6, 9.64], [2.38, 5.09, 6.38], [6.43, 0.21, 4.41], [9.4, 5.78, 2.8], [6.45, 1.93, 2.12], [3.47, 7.72, 4.43], [5.69, 6.85, 5.64], [1.01, 6.36, 0.96], [9.87, 3.36, 9.77], [1.51, 3.9, 8.1], [6.64, 4.71, 6.28], [9.83, 4.68, 6.48], [8.45, 1.69, 3.48], [3.72, 4.37, 9.57], [1.26, 8.6, 5.1], [1.2, 4.2, 2.02], [5.09, 2.36, 0.08], [6.07, 5.17, 3.98], [7.21, 5.71, 1.8], [8.18, 6.5, 6.99], [4.13, 2.29, 2.46], [7.68, 0.42, 8.05], [2.52, 0.71, 1.93], [6.43, 2.54, 7.4], [9.05, 8.32, 8.34], [3.69, 2.63, 8.0], [6.64, 0.37, 0.33], [3.17, 5.86, 1.42], [9.49, 6.72, 4.93], [0.79, 7.01, 7.08], [6.62, 7.92, 1.07], [7.55, 2.45, 9.61], [3.06, 7.38, 6.65], [8.15, 9.6, 2.18], [5.27, 4.31, 1.62], [4.39, 5.4, 7.51], [7.37, 8.63, 6.25], [0.05, 2.42, 5.27], [6.36, 8.4, 8.55], [9.82, 5.73, 8.86], [6.0, 4.35, 8.99], [1.94, 2.46, 3.61], [1.8, 6.65, 3.22], [5.61, 9.4, 2.47], [0.36, 1.83, 1.69], [8.42, 4.23, 4.35], [0.64, 0.4, 3.47], [3.76, 8.46, 8.67], [9.28, 0.55, 9.74], [2.38, 6.21, 8.78], [4.43, 4.04, 5.71], [3.5, 8.47, 1.5], [2.29, 2.64, 0.36], [8.81, 9.37, 4.59]], "Mo": [[6.23, 2.7, 4.61], [4.93, 6.6, 9.82], [3.43, 0.27, 4.26], [4.97, 6.81, 2.74], [2.69, 0.11, 6.88]]}}, "density": {"method": "The volume that VASP's r²SCAN gave after the learned potential's quench.", "known_error": "Against 31 measured amorphous metals it was 3% high on average, and its root-mean-square error in a change was 9%.", "g_per_cm3": 8.39}}